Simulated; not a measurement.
{"step": "CO2* → CO* + O*", "face": "MnP-type RhSi(011)", "about": "Part of a network of reactions for the thermal atomic layer deposition of RhSi on itself. The slab was cut from the crystal at rev-vdW-DF2's lattice (a = 5.570, b = 3.107, c = 6.393 Å), and is 7.0 Å thick, with its lowest 50% of atoms held and Si outermost. In rev-vdW-DF2 it had the lowest surface energy of 38 endings of 9 low-index faces that aren't polar, each in its smallest cell, at chemical potentials midway between those of the film's equilibria with its two neighbouring solids. In rev-vdW-DF2's tests of this slab with Cl, CO and an adatom, a finer k-mesh than the energies' moved an energy of adsorption by up to 0.02 eV (1.2%), and more held layers by 0.05 eV (3.8%), where the percentages are of those energies' mean size. The film is taken to be this form of the crystal, though it may grow in another, or be amorphous.", "method": "Plane-wave PAW DFT in our DFT code. rev-vdW-DF2 made the structures and vibrations, from starts that learned potentials proposed, and r²SCAN+rVV10, optB88-vdW and RPBE are single points on those structures. optB88-vdW is close kin to rev-vdW-DF2, so their agreement shows little, and RPBE has no dispersion, so it binds large fragments too weakly. A star marks what is adsorbed. Each fragment is alone in its cell on a clean face, where a film that grows is crowded and rough. Energies are electronic, with no zero-point energy unless they say so. The slab is Rh48Si48, with its lowest 48 atoms held, in a cell of 1.58 nm² by 22.5 Å, with a dipole correction. Its k-mesh is 2×2 shifted for structures and 2×2 shifted for energies, which are extrapolated from a Gaussian smearing of 0.2 eV. Each energy had a search for lower electronic states. rev-vdW-DF2's also tested for a magnet, and the other methods have spin only where it found one. Wavenumbers are with the slab held still, so by the reduced mass the stretch of a bond to one of its atoms is too low, by up to about half where that atom is much the lighter. Reactants and products are each at their lowest found, and apart, from runs that aren't among those timed here. Free molecules and solids were relaxed in rev-vdW-DF2 too, in cells and meshes of their own, and each method has one cutoff for them and the slab. Atoms count as bonded within 1.22 times the sum of their covalent radii plus 0.1 Å, and hollows of different stacking aren't told apart.", "search": "The learned potential PET-MAD began 18 scans and 40 guesses with the bonds half made, and refined the lowest, which it also tried at 24 other places. Another learned potential climbed from 32 copies of the lowest tops. DFT tried 3 of the lowest paths, and a lower one may exist. Moves between sites and conformers are taken to be faster than the step. One calculator jumped between all these structures, which is the likely cause of any warning on its trajectory's energy.", "known_errors": ["Against 15 barriers of small molecules on Ru, Rh, Ir and NiAl, derived from measurements (three are those of functionals that match molecular beams, one of them RPBE), the mean absolute error was 0.41 eV (46% of the mean size) in rev-vdW-DF2, 0.50 (55%) in r²SCAN+rVV10, 0.35 (39%) in optB88-vdW and 0.16 (18%) in RPBE. On average rev-vdW-DF2 put the 7 from the gas 0.56 eV (77%) too low, the 5 splittings on the surface 0.29 eV (31%) too low and the 3 recombinations 0.28 eV (22%) too high. In rev-vdW-DF2, 29 differences between them of over 0.2 eV (0.87 on average) were 58% off, and 86% had the right sign. So rev-vdW-DF2 missed our pass mark (0.2 eV and 25%, with differences under 50% off and 85% right in sign). RPBE met it. Trends between faces are barely tested. No measured case had a halogen, a precursor or a large ligand, or was on Mo or a silicide.", "A random 162 steps were searched again on PET-MAD alone, about three times as hard and from another seed. In rev-vdW-DF2 its top was over 0.1 eV lower (about 14% of a typical barrier) in 24, and that much higher in 11. Only 10 of the lower ones were converged saddles that lead to the products, and those were at most 0.5 eV lower.", "As a test of the program alone, VASP made r²SCAN+rVV10 single points on the same structures for 1099 steps of smaller fragments without spin. Its barriers differed from our DFT code's by a mean 0.004 eV (0.6% of their mean size), and by at most 0.03."], "outcome": "The top is a saddle that was converged on DFT's forces, with a negative curvature along its mode. DFT relaxations from its two sides gave the structures before and after it. Those could stop at 0.05 eV/Å, so either may be a shelf and no true minimum.", "top_above_the_reactants_eV": {"rev-vdW-DF2": 0.64, "r²SCAN+rVV10": 0.7, "optB88-vdW": 0.56, "RPBE": 0.61, "range": "0.14 eV, 22% of their mean size (0.14 eV without RPBE)"}, "top_above_the_free_molecule_eV": {"rev-vdW-DF2": -0.12, "r²SCAN+rVV10": -0.21, "optB88-vdW": -0.21, "RPBE": 0.53, "range": "0.74 eV, 277% of their mean size (0.09 eV without RPBE)", "signs": "differ, but only by RPBE's"}, "reaction_energy_eV": {"rev-vdW-DF2": 0.4, "r²SCAN+rVV10": 0.52, "optB88-vdW": 0.31, "RPBE": 0.41, "range": "0.21 eV, 51% of their mean size (0.21 eV without RPBE)", "signs": "agree"}, "rates": {"about": "By transition-state theory, at kT/h over the highest in free energy of the top and the two sides, with no tunnelling, diffusion or count of equivalent paths. Where two fragments meet, a constant is per site, and is to be multiplied by both coverages. The adsorbate's atoms vibrate harmonically on a rigid slab, with imaginary modes and those under 50 cm⁻¹ raised to that, which understates the entropy of what is loosely bound.", "°C": [200, 300, 400], "forward": {"rev-vdW-DF2_zero_point_change_to_the_top_eV": -0.05, "rev-vdW-DF2_prefactor_over_the_top_at_300_°C_per_s": "1.6e+13", "log10_rate_constant_per_s": {"rev-vdW-DF2": [6.9, 8.1, 8.9], "r²SCAN+rVV10": [6.2, 7.5, 8.4], "optB88-vdW": [7.7, 8.7, 9.5], "RPBE": [7.2, 8.3, 9.1], "range": [1.5, 1.2, 1.1], "range_without_RPBE": [1.5, 1.2, 1.1]}}, "backward": {"rev-vdW-DF2_zero_point_change_to_the_top_eV": 0.0, "rev-vdW-DF2_prefactor_over_the_top_at_300_°C_per_s": "5.3e+12", "log10_rate_constant_per_s": {"rev-vdW-DF2": [10.2, 10.6, 11.0], "r²SCAN+rVV10": [10.8, 11.1, 11.4], "optB88-vdW": [10.1, 10.6, 10.9], "RPBE": [10.6, 11.0, 11.2], "range": [0.7, 0.5, 0.5], "range_without_RPBE": [0.7, 0.5, 0.5]}}, "from_the_gas": {"about": "Of an ideal gas that is trapped at every collision, and then either leaves or takes this step, on 15 sites a nm².", "collisions_per_site_and_s_at_10_Pa": [12000.0, 11000.0, 10000.0], "log10_chance_per_collision": {"rev-vdW-DF2": [-1.5, -1.7, -1.8], "r²SCAN+rVV10": [-0.7, -1.0, -1.1], "optB88-vdW": [-0.6, -0.9, -1.1], "RPBE": [-8.4, -7.4, -6.6], "range": [7.8, 6.5, 5.5], "range_without_RPBE": [0.9, 0.8, 0.7]}}}, "in_rev-vdW-DF2": {"apart": {"CO2*": "O to 1 Si; C to 1 Rh and 1 Si", "CO*": "C to 2 Rh", "O*": "O to 1 Rh and 1 Si"}, "along_the_path": {"before": {"eV_against_the_top_on_the_structures_mesh": -0.64, "parting_C2–O3_Å": 1.36, "bonded": "C to 1 Rh and 1 Si; O to 1 Si"}, "top": {"eV_against_the_top_on_the_structures_mesh": 0.0, "parting_C2–O3_Å": 2.04, "bonded": "C to 1 Rh; O to 1 Si"}, "after": {"eV_against_the_top_on_the_structures_mesh": -0.24, "parting_C2–O3_Å": 3.09, "bonded": "C to 2 Rh; O to 1 Si"}}, "at_the_top": {"bonds_to_the_slab_Å": {"C2–Rh(s)": [1.96], "O3–Si(s)": [1.59]}, "own_bonds_Å": {"O1–C2": 1.16}, "bader_charge_e": -1.32, "bader_charges_e": {"O1": -1.1, "C2": 1.07, "O3": -1.29}, "work_function_eV": {"clean": 4.84, "with_it": 5.37}, "d_band_centre_of_the_bonded_atoms_when_clean_eV": -2.05, "largest_move_of_a_slab_atom_Å": 0.35, "wavenumbers_cm-1": "292i 74 125 149 309 413 429 806 1946", "structure_Å": "O1 0.00 0.00 2.25; C2 0.24 -0.57 1.27; O3 0.37 -2.53 1.82; Rh(s) 0.75 -0.64 -0.62; Si(s) 0.56 -3.03 0.32"}}, "notes": ["No barrier was sought between the gas and its adsorbed state."], "run_times": ["a search for a fragment's poses with the learned potential PET-MAD (99 atoms): 639 s on 16 vCPUs (AMD EPYC).", "a search for a step's saddles with the learned potential PET-MAD (99 atoms): 1,253 s on 16 vCPUs (Intel Xeon).", "rev-vdW-DF2 search for a saddle and its ends in our DFT code, with the learned potential PET-MAD choosing the steps (99 atoms): 1,127 s on 16 vCPUs (Intel Xeon).", "rev-vdW-DF2 relaxation of a slab in our DFT code (96 atoms): 34 s on 16 vCPUs (AMD EPYC).", "rev-vdW-DF2 single point on a slab in our DFT code, with a search for lower electronic states, 3 runs (96 to 99 atoms): 20 to 265 s each on 16 vCPUs (AMD EPYC).", "r²SCAN+rVV10 single point on a slab in our DFT code, with a search for lower electronic states, 2 runs (96 to 99 atoms): 98 to 277 s each on 16 vCPUs (AMD EPYC, Intel Xeon).", "optB88-vdW single point on a slab in our DFT code, with a search for lower electronic states, 2 runs (96 to 99 atoms): 34 to 35 s each on 16 vCPUs (AMD EPYC).", "RPBE single point on a slab in our DFT code, with a search for lower electronic states, 2 runs (96 to 99 atoms): 19 to 66 s each on 16 vCPUs (AMD EPYC, Intel Xeon).", "searches for saddles and their ends with a learned potential, and not DFT (99 atoms): 21 s on one shared H100.", "rev-vdW-DF2 force constants of an adsorbate by finite differences in our DFT code (99 atoms): 513 s on 16 vCPUs (Intel Xeon)."]}